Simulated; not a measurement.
{"formula": "AgCu2PSe4", "space_group": "I-42m", "property": "point defect", "of": {"defect": "interstitial H"}, "method": {"name": "HSE06 supercell at one k-point, with the atoms held where r²SCAN left them after a search in PBEsol, and corrected for its size", "program": "VASP 6.6.1, with our DFT code for the band gap and the permittivities, our DFT code for the step to the valence-band top, and pydefect 0.10.1 for the correction", "known_error": "Hydrogen's levels were 0.09 eV from measured ones on average in eight semiconductors. Any check of this hybrid's levels against measurement, here or in the notes, used r²SCAN's step from the supercell's highest filled level to the valence-band top. None was repeated with the hybrid's own step, which is used here. That step is calculated in our DFT code, and is taken to be the same in VASP."}, "notes": ["Only its likeliest places were calculated, so a lower one may have been missed. Only the nearest neighbours are listed, so longer bonds may be left out.", "The remaining notes are on the crystal's structure and ground state.", "r²SCAN puts Cu's and Ag's filled d levels too high, so such a compound's gap is typically 0.6 to 1.1 eV too narrow, and can close."], "caution": "Some of these results are doubtful; see the notes after them.", "structure": {"cell": {"a": 5.788, "c": 10.389}, "sites": [["Ag", "2a", 0, 0, 0], ["Cu", "4d", 0, 0.5, 0.25], ["P", "2b", 0, 0, 0.5], ["Se", "8i", 0.2214, 0.2214, 0.3693]], "relaxed_in": "r²SCAN", "starting_structure": "a calculated one from the Alexandria database"}, "values": {"host_band_gap_eV": 1.25, "stable_charges": [1, -1], "transition_levels": [{"charges": "+1/-1", "above_valence_band_eV": 0.67, "below_conduction_band_eV": 0.58}]}, "ground_state": {"method": "r²SCAN", "program": "our DFT code", "energy_above_hull_meV_per_atom": 0, "magnetic_order": "none"}, "notes_on_the_results": {"notes": ["Charges from +1 to −1 were calculated, in a supercell of 48 atoms whose images lie 10.5 Å apart. There, at one mean-value k-point, away from Γ, VASP relaxed eleven defect structures with PBEsol, and then, with r²SCAN, the best at each charge that the defect held. A relaxation stops, often at its first step in the second functional, once it is predicted to gain under 4 meV more in the first or 8 meV in the second, and that gain is counted. One that runs out of steps may have up to 50 meV left. The size correction (after Kumagai and Oba) uses a static permittivity of 12.1 to 12.3 by axis, from our DFT code's perturbation theory with r²SCAN. That functional gives this crystal a direct gap of only 0.53 eV, so the permittivity is a rough one, from a coarse k-mesh that avoids the points of high symmetry.", "VASP then ran HSE06 on three of the defect's structures and on the perfect cell, with the atoms held. Those are the states that were stable in r²SCAN or might become so, and the hybrid hasn't tested any other charge. The valence-band top is the perfect cell's highest level, moved by HSE06's own step from its k-point to the true top, and the gap of 1.3 eV is HSE06's by our DFT code. The step from the perfect cell's highest filled level to the valence-band top is 0.33 eV, by two HSE06 runs in our DFT code on r²SCAN's structures: the perfect supercell at its one k-point, and the crystal's own cell on a k-mesh. Having only one k-point shifts that level, usually downwards through the exact exchange, and counting the step from it cancels that error.", "As the Fermi level rises through the gap, the defect's charge goes from +1 to −1. (+1/−1) lies 0.67 eV above the valence-band top and 0.58 eV below the conduction-band bottom. It takes more than one electron at once (negative U), and there the charge 0 lies 0.38 eV higher.", "Counting from the valence-band top, the study from r²SCAN's energies, in the same gap, has (+1/−1) at 0.64 eV.", "At a charge of +1, it has 1 Se at 1.55 Å, and one Ag atom has moved 0.8 Å away from it. At a charge of −1, it has 1 P at 1.43 Å."]}, "run_times": {"this_property": ["Our DFT code, r²SCAN single point (8 atoms, 75 k-points): 7 s on 4 vCPUs (AMD EPYC).", "Our DFT code, HSE06 single point with band energies (8 atoms, 5×5×5 k-mesh, bands at 4 k-points): 80 s on 16 vCPUs (AMD EPYC).", "Our DFT code, r²SCAN single point with band energies (8 atoms, 5×5×5 k-mesh, bands at 4 k-points): 10 s on 4 vCPUs (AMD EPYC).", "Our DFT code, r²SCAN DFPT permittivity and Born charges with their ground state (8 atoms, 75 k-points): 11 min on 4 vCPUs (AMD EPYC).", "Our DFT code, r²SCAN DFPT Γ-point phonons with their ground state (8 atoms, 75 k-points): 11 min on 16 vCPUs (AMD EPYC).", "pydefect, finite-size charge corrections, 13 runs: 2 to 3 s each on 4 vCPUs, summing to 34 s.", "Our DFT code, HSE06 single point of the perfect supercell for the step to the valence-band top (48 atoms, 1 k-point): 19 s on 16 vCPUs (Intel Xeon).", "Our DFT code, HSE06 single point with band edges for the step to the valence-band top (8 atoms, 125 k-points): 30 s on 16 vCPUs (Intel Xeon).", "Its runs, timed or not, include those on the perfect crystal, and the semilocal search for the defect's structures."]}}